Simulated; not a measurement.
{"formula": "Ta2O5", "space_group": "C2/m", "property": "band gap", "method": {"name": "HSE06, without phonons or spin–orbit coupling, but for the values that name the coupling", "program": "dft"}, "notes": ["The change that spin–orbit coupling makes to the gap is from HSE06 made self-consistent with it.", "Coordinates of k are in the reciprocal axes of the conventional cell."], "caution": "The crystal's structure or ground state is in some doubt; see the notes after the results.", "structure": {"cell": {"a": 8.446, "b": 6.765, "c": 5.602, "beta": 130}, "sites": [["Ta", "4i", 0.2798, 0, 0.379], ["O", "2a", 0, 0, 0], ["O", "4f", 0.25, 0.25, 0.5], ["O", "4i", 0.4109, 0, 0.2143]], "relaxed_in": "r²SCAN", "starting_structure": "a calculated one from the Alexandria database"}, "values": {"band_gap_eV": 4.71, "gap_type": "indirect", "valence_top_at": "Γ", "conduction_bottom_at": "zone-boundary point k = (1, 0, −0.5)", "least_direct_gap_eV": 4.88, "least_direct_gap_at": "zone-boundary point k = (1, 0, −0.5)", "band_gap_with_spin_orbit_eV": 4.69, "least_direct_gap_with_spin_orbit_eV": 4.85}, "measured": ["Measured on Ta2O5 (phase not stated): band gap 3.9 eV.", "Measured on Ta2O5 (Amm2): band gap 4.0 eV (powder, diffuse reflectance).", "Measured on Ta2O5 (phase not stated): band gap 3.85 eV (crystalline)."], "ground_state": {"method": "r²SCAN", "program": "dft", "energy_above_hull_meV_per_atom": 152, "band_gap_eV": 3.69, "band_gap_with_spin_orbit_eV": 3.67, "magnetic_order": "none"}, "notes_on_the_results": {"notes": ["The remaining notes are on the crystal's structure and ground state.", "The crystal lies 152 meV per atom above another structure of this formula, one built by analogy with a form of Nb₂O₅, in space group C2/c."], "on_the_method": {"known_error": "In our tests on 35 oxides of early transition metals to which it gave over 4 eV, HSE06's gap was always wider than the measured one, mostly an edge of absorption, by 1.0 eV on average."}}, "run_times": {"this_property": ["HSE06 single point with band energies, 2 runs (7 atoms): 6 s (3×3×3 k-mesh, bands at 1 k-point) and 9 s (45 k-points, bands at 6 k-points) on 16 vCPUs (AMD EPYC).", "HSE06+SOC single point with band energies (7 atoms, 3×3×3 k-mesh, bands at 1 k-point): 28 s on 16 vCPUs (AMD EPYC).", "Together these used 11 vCPU-minutes."]}}